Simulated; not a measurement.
{"formula": "KRe2O4F7", "space_group": "P2/c", "property": "spin–orbit splittings at the band edges", "method": {"name": "r²SCAN with spin–orbit coupling", "program": "dft", "known_error": "In our tests on 11 semiconductors with no atom heavier than tellurium, r²SCAN's split-off energies were typically 5% under the measured ones (in Carrier and Wei, arXiv:cond-mat/0403409), while its gaps are usually too narrow, and its spin splittings have had only one test against measurement (Sakano et al., arXiv:1205.3005)."}, "notes": ["The bands, and so the gap, were made self-consistent with spin–orbit coupling, with no atom moved.", "The crystal has an inversion, which with time reversal keeps every level twofold, so no band's spins are split.", "Coordinates of k are in the reciprocal axes of the conventional cell.", "The remaining notes are on the crystal's structure and ground state.", "The gap of a halide in r²SCAN+rVV10 is typically 25 to 35% too narrow, by our tests."], "values": {"r²SCAN_gap_without_the_coupling_eV": 3.58, "r²SCAN_gap_with_the_coupling_eV": 3.5, "valence_top_at": "zone-boundary point k = (0, 0.5, 0)", "conduction_bottom_at": "zone-boundary point k = (0, 0.5, 0)", "valence_spin_splitting_meV": 0, "valence_spin_splitting_coefficient_α_eV_Å": 0, "conduction_spin_splitting_meV": 0, "conduction_spin_splitting_coefficient_α_eV_Å": 0}, "structure": {"cell": {"a": 5.413, "b": 4.932, "c": 14.883, "beta": 105.39}, "sites": [["K", "2e", 0, 0.1629, 0.25], ["Re", "4g", 0.3737, 0.2563, 0.6085], ["O", "4g", 0.2502, 0.3907, 0.5028], ["O", "4g", 0.3615, 0.0926, 0.9032], ["F", "2f", 0.5, 0.8989, 0.25], ["F", "4g", 0.1183, 0.3799, 0.6682], ["F", "4g", 0.1736, 0.0564, 0.0941], ["F", "4g", 0.4501, 0.4386, 0.3351]], "relaxed_in": "r²SCAN+rVV10", "starting_structure": "a measured one from the Crystallography Open Database"}, "ground_state": {"method": "r²SCAN+rVV10", "program": "dft", "energy_above_hull_meV_per_atom": 0, "magnetic_order": "none"}, "notes_on_the_results": {"notes": ["Without the coupling, neither edge is a threefold level that lies clear of the other bands, so no split-off energy is given.", "The remaining notes are on the crystal's structure and ground state.", "Its volume ends 8% smaller than in the measured structure from which it began. The calculation leaves out thermal and zero-point expansion."]}, "run_times": {"this_property": ["r²SCAN single point (28 atoms, 32 k-points): 13 s on 4 vCPUs (AMD EPYC).", "r²SCAN single point (28 atoms, 100 k-points): 17 s on 16 vCPUs (AMD EPYC).", "r²SCAN single point with band energies, 3 runs (28 atoms, 32 k-points): from 11 s (bands at 19 k-points) to 20 s (bands at 82 k-points) on 16 vCPUs (AMD EPYC), summing to 44 s.", "r²SCAN+SOC single point with band energies (28 atoms, 32 k-points, with a search for the band edges over many further k-points): 28 s on 16 vCPUs (AMD EPYC).", "Together these used 25 vCPU-minutes."]}}